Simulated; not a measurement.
{"formula": "Os2Si3", "space_group": "Pbcn", "property": "orbital make-up of the electronic states", "method": {"name": "r²SCAN, with Löwdin's projections of the states", "program": "our DFT code", "known_error": "In our tests on 61 crystals, our DFT code and VASP agreed within 0.05 eV on a centre and 1 point on a share nine times in ten, but another choice of orbitals often changes a share by 10 to 60% of itself, and typically moves a centre by 0.1 eV, or by 0.3 for an early metal's d and 0.7 for a metal's p."}, "notes": ["Our DFT code projects the states on free atoms' orbitals, made orthogonal by Löwdin's method, and our own script averages over energy, so counts and shares are approximate.", "A shell's centre is the mean energy of the middle 80% of its filled states, over all its element's atoms, and its marks are the means around their 10% and 90% points. Its count includes its share of the bonds, so a formally empty shell has one too.", "Energies are from the valence-band top, and states are counted down to −12 eV, or −17 for Si 3p. A shell may have gaps between its marks, so its centre is a mean and needn't be a level. Weight in a distant band can pull a mark far out, and the centre too.", "The shares of the highest filled and the lowest empty state are means over any states that are degenerate with them. Those within 0.3 eV can differ, since a flatter band nearby can outweigh that state.", "The rest of the states lies in shells that aren't named, such as most elements' outer s, or in no orbital, as between the atoms. Most metals' empty p shells aren't projected on, so their neighbours' counts and shares take in part of that weight.", "These states are calculated without spin–orbit coupling, which would split Os 5d.", "The remaining notes are on the crystal's structure and ground state.", "In an intermetallic compound, boride, carbide or silicide of a transition metal, the gap in r²SCAN can be too wide as well as too narrow."], "caution": "The crystal's structure or ground state is in some doubt; see the notes after the results.", "structure": {"cell": {"a": 11.188, "b": 8.963, "c": 5.591}, "sites": [["Os", "4c", 0, 0.0374, 0.25], ["Os", "4c", 0, 0.577, 0.25], ["Os", "8d", 0.2449, 0.1871, 0.2377], ["Si", "8d", 0.0742, 0.2048, 0.9427], ["Si", "8d", 0.1324, 0.3965, 0.397], ["Si", "8d", 0.1804, 0.0636, 0.5895]], "relaxed_in": "r²SCAN", "starting_structure": "a calculated one from the Materials Project"}, "values": {"filled_shells": {"Os 5d": {"electrons_per_atom": 7.3, "centre_eV": -3.11, "lower_mark_eV": -6.6, "upper_mark_eV": -0.7}, "Si 3p": {"electrons_per_atom": 2.6, "centre_eV": -4.41, "lower_mark_eV": -9.3, "upper_mark_eV": -1.3}}, "shares_within_0.3_eV_of_the_valence_band_top_percent": {"Os 5d": 69, "Si 3p": 23, "the rest": 9}, "shares_within_0.3_eV_of_the_conduction_band_bottom_percent": {"Os 5d": 60, "Si 3p": 28, "the rest": 12}, "shares_of_the_highest_filled_state_percent": {"Si 3p": 66, "Os 5d": 15, "the rest": 19}, "shares_of_the_lowest_empty_state_percent": {"Os 5d": 55, "Si 3p": 32, "the rest": 13}}, "ground_state": {"method": "r²SCAN", "program": "our DFT code", "energy_above_hull_meV_per_atom": 0, "magnetic_order": "none"}, "notes_on_the_results": {"notes": ["The remaining notes are on the crystal's structure and ground state.", "Learned potentials relaxed some other structures of this formula and put them higher, and DFT didn't calculate them, so one may still be lower."]}, "run_times": {"this_property": ["Our DFT code, r²SCAN single point with density of states (40 atoms, 72 k-points, 350-point k-mesh for the density of states): 90 s on 16 vCPUs (AMD EPYC)."]}}